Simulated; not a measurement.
{"formula": "Co5NiPt4", "space_group": "Pmmm", "property": "electric field gradients and quadrupole couplings", "method": {"name": "r²SCAN", "program": "our DFT code", "known_error": "These runs use our DFT code's usual PAW data, as the ground state did."}, "notes": ["The gradients are for atoms at rest. Vzz is the tensor's principal value of largest size. A coupling is the size of eQVzz/h, for the isotope's tabulated quadrupole moment Q (Stone, IAEA, INDC(NDS)-0833, 2021). A site's number counts its element's sites in the structure's order.", "Spin–orbit coupling is left out, which can move the gradients at and beside Pt. In our tests it moved some heavy elements' by next to nothing, and Bi's in Bi₂Se₃ by over half.", "The gradients are those of the magnetic state, whose order, uneven filling of the orbitals or slight distortion can give a site a gradient or an asymmetry that the structure's symmetry forbids. Where it makes a site's atoms differ, the largest is given. An NQR line leaves out the hyperfine field of that order, which would split it.", "The remaining notes are on the crystal's structure and ground state.", "r²SCAN puts the magnetic metals Cr, Fe and Co too low in energy beside many of their compounds, so one that has been made can seem unstable, most of all where that element is among its competing phases.", "r²SCAN can give a metal moments that are too large, or that the real one lacks, and can choose the wrong order."], "caution": "Some of these results are doubtful; see the notes after them.", "structure": {"cell": {"a": 2.652, "b": 3.683, "c": 13.17}, "sites": [["Co", "1a", 0, 0, 0], ["Co", "2q", 0, 0, 0.2039], ["Co", "2q", 0, 0, 0.4111], ["Ni", "1h", 0.5, 0.5, 0.5], ["Pt", "2t", 0.5, 0.5, 0.1028], ["Pt", "2t", 0.5, 0.5, 0.3085]], "relaxed_in": "r²SCAN", "starting_structure": "a calculated one from the Alexandria database"}, "values": {"sites": {"Co1": {"Vzz_1e21_V_per_m2": 4.82, "asymmetry": 0.58, "isotope": "59Co", "quadrupole_coupling_size_MHz": 48.9, "highest_NQR_line_MHz": 10.1}, "Co2": {"Vzz_1e21_V_per_m2": -5.33, "asymmetry": 0.54, "isotope": "59Co", "quadrupole_coupling_size_MHz": 54.2, "highest_NQR_line_MHz": 11.3}, "Co3": {"Vzz_1e21_V_per_m2": -4.01, "asymmetry": 0.51, "isotope": "59Co", "quadrupole_coupling_size_MHz": 40.7, "highest_NQR_line_MHz": 8.48}, "Ni": {"Vzz_1e21_V_per_m2": 2.39, "asymmetry": 0.02, "isotope": "61Ni", "quadrupole_coupling_size_MHz": 9.37, "highest_NQR_line_MHz": 4.68}, "Pt1": {"Vzz_1e21_V_per_m2": 7.7, "asymmetry": 0.65, "Vzz_axis": "along b"}, "Pt2": {"Vzz_1e21_V_per_m2": 8.96, "asymmetry": 0.59, "Vzz_axis": "along b"}}}, "ground_state": {"method": "r²SCAN", "program": "our DFT code", "energy_above_hull_meV_per_atom": 29, "magnetic_order": "ferromagnetic"}, "notes_on_the_results": {"notes": ["By Löwdin's projections in our DFT code, Pt1's d orbitals hold 9.03 electrons, and dxy + dx²−y² − (dxz + dyz)/2 − dz² is −0.06, with z along the axis of Vzz; Pt2's d orbitals hold 9.04 electrons, and dxy + dx²−y² − (dxz + dyz)/2 − dz² is −0.05, with z along the axis of Vzz. These counts move charge from anions to cations, so they compare only between sites with like neighbours, and to about 0.03 electron. A positive imbalance makes Vzz more positive, but uneven p orbitals, which aren't counted, often outweigh it.", "The gradient at Pt1 and Pt2 is what is left of large parts that cancel.", "The gradient at Ni is less sure than the known error says. In our repeats of gradients over 0.3 × 10²¹ V/m² that passed our other checks, our DFT code's and VASP's sizes differed by over a quarter at 17 of 48 sites of Ni, against 4% of the sites of most other elements.", "At Co1, Co2, Co3 and Ni, a coarser mesh of k-points may change the gradient by up to a quarter, or by 0.04 × 10²¹ V/m² where it is small.", "We haven't compared a gradient at Pt1 and Pt2 with measurement, so the known error doesn't cover it."]}, "run_times": {"this_property": ["Our DFT code, r²SCAN single point with electric field gradients (10 atoms, 2,992 k-points, spin-polarised): 93 s on 16 vCPUs (Intel Xeon).", "Our DFT code, r²SCAN single point with electric field gradients on a coarser k-mesh as a check (10 atoms, 1,440 k-points, spin-polarised): 1.8 min on 16 vCPUs (Intel Xeon).", "Our DFT code, r²SCAN single point (10 atoms, 720 k-points, spin-polarised): 49 s on 16 vCPUs (AMD EPYC).", "Together these used 67 vCPU-minutes."]}}